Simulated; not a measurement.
{"formula": "Sb2OF8", "space_group": "P2/c", "property": "electric field gradients and quadrupole couplings", "method": {"name": "r²SCAN+rVV10", "program": "dft", "known_error": "In our tests on 74 crystals, 83 quadrupole couplings of various elements lay typically 10% from the measured ones, and within 25% four times in five, though small ones can be far off."}, "notes": ["The gradients are for atoms at rest. Vzz is the tensor's principal value of largest size. A coupling is the size of eQVzz/h, for the isotope's tabulated quadrupole moment Q (Stone, IAEA, INDC(NDS)-0833, 2021). A site's number counts its element's sites in the structure's order.", "Spin–orbit coupling is left out, which can move the gradients at and beside Sb. In our tests it moved some heavy elements' by next to nothing, and Bi's in Bi₂Se₃ by over half.", "The remaining notes are on the crystal's structure and ground state.", "The gap of a halide in r²SCAN+rVV10 is typically 25 to 35% too narrow, by our tests."], "caution": "Some of these results are doubtful; see the notes after them.", "structure": {"cell": {"a": 8.007, "b": 4.954, "c": 15.787, "beta": 106.1}, "sites": [["Sb", "4g", 0.0156, 0.0565, 0.154], ["Sb", "4g", 0.4174, 0.2582, 0.625], ["O", "4g", 0.1901, 0.0889, 0.6142], ["F", "2e", 0, 0.7731, 0.25], ["F", "2f", 0.5, 0.9056, 0.25], ["F", "4g", -0.0046, 0.4055, 0.1112], ["F", "4g", 0.1726, 0.0879, 0.928], ["F", "4g", 0.156, 0.185, 0.275], ["F", "4g", 0.3335, 0.4057, 0.5131], ["F", "4g", 0.3447, 0.552, 0.6811], ["F", "4g", 0.3567, 0.3942, 0.8488], ["F", "4g", 0.4914, 0.0682, 0.0892]], "relaxed_in": "r²SCAN+rVV10", "starting_structure": "a calculated one from the Materials Project"}, "values": {"sites": {"Sb1": {"Vzz_1e21_V_per_m2": 13.9, "asymmetry": 0.83, "Vzz_axis": "at 65° to its shortest bond (to O)", "isotope": "121Sb", "quadrupole_coupling_size_MHz": 183, "highest_NQR_line_MHz": 49.7}, "Sb2": {"Vzz_1e21_V_per_m2": 9.82, "asymmetry": 0.71, "Vzz_axis": "at 17° to its shortest bond (to F)", "isotope": "121Sb", "quadrupole_coupling_size_MHz": 129, "highest_NQR_line_MHz": 35.8}, "O": {"Vzz_1e21_V_per_m2": 16.9, "asymmetry": 0.28, "isotope": "17O", "quadrupole_coupling_size_MHz": 10.5, "highest_NQR_line_MHz": 3.09}, "F1": {"Vzz_1e21_V_per_m2": -12.6, "asymmetry": 0.85}, "F2": {"Vzz_1e21_V_per_m2": 14.9, "asymmetry": 0.31}, "F3": {"Vzz_1e21_V_per_m2": 19.0, "asymmetry": 0.09}, "F4": {"Vzz_1e21_V_per_m2": 19.7, "asymmetry": 0.04}, "F5": {"Vzz_1e21_V_per_m2": -12.3, "asymmetry": 0.85}, "F6": {"Vzz_1e21_V_per_m2": 17.0, "asymmetry": 0.02}, "F7": {"Vzz_1e21_V_per_m2": 17.3, "asymmetry": 0.04}, "F8": {"Vzz_1e21_V_per_m2": 17.2, "asymmetry": 0.1}, "F9": {"Vzz_1e21_V_per_m2": 17.8, "asymmetry": 0.05}}}, "ground_state": {"method": "r²SCAN+rVV10", "program": "dft", "energy_above_hull_meV_per_atom": 60, "magnetic_order": "none"}, "notes_on_the_results": {"notes": ["By Löwdin's projections, Sb1's p orbital along the axis of Vzz holds 0.50 electrons, and the two across it 0.51 each on average; Sb2's p orbital along the axis of Vzz holds 0.49 electrons, and the two across it 0.50 each on average. These counts move charge from anions to cations, so they compare only between sites with like neighbours, and to about 0.03 electron. In our tests an imbalance of under 0.2 electron followed the gradient poorly.", "Where the asymmetry is near 1, Vzz's sign and axis say little.", "The remaining notes are on the crystal's structure and ground state.", "The crystal's relaxation moved far from the starting structure."]}, "run_times": {"this_property": ["r²SCAN+rVV10 single point with electric field gradients (44 atoms, 64 k-points): 21 s on 16 vCPUs (AMD EPYC).", "r²SCAN+rVV10 single point (44 atoms, 64 k-points): 78 s on 16 vCPUs (Intel Xeon).", "Together these used 26 vCPU-minutes."]}}